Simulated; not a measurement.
{"series": "Ions by the loss of NMe2 from HfCl₄₋ₙ(NMe2)ₙ, in the gas", "what_changes": "the number of Cl ligands that NMe2 replaces, n", "about": "These values are gathered from the members' own records, and the series may have further members that aren't given here. A pair of members is compared in the methods that have both. The methods disagree on it if two put it in opposite orders, each by more than any stated margin, and it's otherwise too close to tell if one is within that margin. Signs are counted likewise. A percentage is null where the mean size is within the margin. Agreement between methods doesn't show that they're right.", "quantities": [{"quantity": "the threshold at 0 K of dissociative attachment, with the electron on what is lost, in eV", "methods_and_checks": ["A threshold is the least energy that an electron has to bring for the parts at rest, with no barrier or resonance calculated, and a negative one means that the step gives out energy. Single points in PySCF, in a triple-zeta basis with diffuse functions (quadruple zeta for CCSD(T)), on ωB97X-D3(BJ) structures, with a shared spin–orbit shift and, unless the value is vertical, zero-point energy. A member may never have been made. Each ion has the lowest form that any start reached. Other isomers weren't searched for, and may lie lower. Thresholds of attachment aren't checked against measurements."], "members": [{"member": "e⁻ + HfCl3(NMe2) → HfCl3 + NMe2⁻", "ωB97M-V": 3.74, "PBE0-D3(BJ)": 3.7, "r²SCAN-D4": 3.62, "B2GP-PLYP-D3(BJ)": 3.87, "CCSD(T)": 3.76}, {"member": "e⁻ + HfCl2(NMe2)2 → HfCl2(NMe2) + NMe2⁻", "ωB97M-V": 3.69, "PBE0-D3(BJ)": 3.61, "r²SCAN-D4": 3.53, "B2GP-PLYP-D3(BJ)": 3.79}, {"member": "e⁻ + HfCl(NMe2)3 → HfCl(NMe2)2 + NMe2⁻", "ωB97M-V": 3.76, "PBE0-D3(BJ)": 3.64, "r²SCAN-D4": 3.56, "B2GP-PLYP-D3(BJ)": 3.83}, {"member": "e⁻ + Hf(NMe2)4 → Hf(NMe2)3 + NMe2⁻", "ωB97M-V": 3.69, "PBE0-D3(BJ)": 3.55, "r²SCAN-D4": 3.44, "B2GP-PLYP-D3(BJ)": 3.73}], "agreement": {"margin": 0.05, "all methods": {"on_each_member's_sign": {"agree": 4, "disagree": 0}, "on_each_pair's_order": {"agree": 1, "disagree": 0, "too_close_to_tell": 5}}, "PBE0-D3(BJ) against ωB97M-V": {"on_each_member's_sign": {"agree": 4, "disagree": 0}, "on_each_pair's_order": {"agree": 1, "disagree": 0, "too_close_to_tell": 5}, "mean_difference": -0.095, "mean_absolute_difference_as_percent_of_the_mean_size": 2.6, "mean_absolute_difference_in_changes_between_members_as_percent_of_their_mean_size": null}, "r²SCAN-D4 against ωB97M-V": {"on_each_member's_sign": {"agree": 4, "disagree": 0}, "on_each_pair's_order": {"agree": 1, "disagree": 0, "too_close_to_tell": 5}, "mean_difference": -0.182, "mean_absolute_difference_as_percent_of_the_mean_size": 4.9, "mean_absolute_difference_in_changes_between_members_as_percent_of_their_mean_size": null}, "B2GP-PLYP-D3(BJ) against ωB97M-V": {"on_each_member's_sign": {"agree": 4, "disagree": 0}, "on_each_pair's_order": {"agree": 1, "disagree": 0, "too_close_to_tell": 5}, "mean_difference": 0.085, "mean_absolute_difference_as_percent_of_the_mean_size": 2.3, "mean_absolute_difference_in_changes_between_members_as_percent_of_their_mean_size": null}}}, {"quantity": "the threshold at 0 K of dissociative ionisation, in eV", "methods_and_checks": ["A threshold is the least energy that an electron has to bring for the parts at rest, with no barrier or resonance calculated, and a negative one means that the step gives out energy. Single points in PySCF, in a triple-zeta basis with diffuse functions (quadruple zeta for CCSD(T)), on ωB97X-D3(BJ) structures, with a shared spin–orbit shift and, unless the value is vertical, zero-point energy. A member may never have been made. Each ion has the lowest form that any start reached. Other isomers weren't searched for, and may lie lower. The check that follows covers only the members that are marked as within it. On 16 measured thresholds of dissociative ionisation (of halomethanes, three hydrides and three carbonyls), ωB97M-V is off by a mean of 0.25 eV (2.1%), which passes the limit of 3% that was set beforehand, as do its trends."], "members": [{"member": "e⁻ + HfCl3(NMe2) → HfCl3⁺ + NMe2 + 2 e⁻", "ωB97M-V": 11.99, "PBE0-D3(BJ)": 11.85, "r²SCAN-D4": 11.8, "B2GP-PLYP-D3(BJ)": 12.09, "CCSD(T)": 12.08}, {"member": "e⁻ + HfCl2(NMe2)2 → HfCl2(NMe2)⁺ + NMe2 + 2 e⁻", "ωB97M-V": 10.96, "PBE0-D3(BJ)": 10.81, "r²SCAN-D4": 10.76, "B2GP-PLYP-D3(BJ)": 11.01}, {"member": "e⁻ + HfCl(NMe2)3 → HfCl(NMe2)2⁺ + NMe2 + 2 e⁻", "ωB97M-V": 10.19, "PBE0-D3(BJ)": 10.01, "r²SCAN-D4": 9.95, "B2GP-PLYP-D3(BJ)": 10.21}, {"member": "e⁻ + Hf(NMe2)4 → Hf(NMe2)3⁺ + NMe2 + 2 e⁻", "ωB97M-V": 9.38, "PBE0-D3(BJ)": 9.19, "r²SCAN-D4": 9.09, "B2GP-PLYP-D3(BJ)": 9.36}], "agreement": {"margin": 0.05, "all methods": {"on_each_member's_sign": {"agree": 4, "disagree": 0}, "on_each_pair's_order": {"agree": 6, "disagree": 0}}, "PBE0-D3(BJ) against ωB97M-V": {"on_each_member's_sign": {"agree": 4, "disagree": 0}, "on_each_pair's_order": {"agree": 6, "disagree": 0}, "mean_difference": -0.165, "mean_absolute_difference_as_percent_of_the_mean_size": 1.6, "mean_absolute_difference_in_changes_between_members_as_percent_of_their_mean_size": 2.1}, "r²SCAN-D4 against ωB97M-V": {"on_each_member's_sign": {"agree": 4, "disagree": 0}, "on_each_pair's_order": {"agree": 6, "disagree": 0}, "mean_difference": -0.23, "mean_absolute_difference_as_percent_of_the_mean_size": 2.2, "mean_absolute_difference_in_changes_between_members_as_percent_of_their_mean_size": 4.0}, "B2GP-PLYP-D3(BJ) against ωB97M-V": {"on_each_member's_sign": {"agree": 4, "disagree": 0}, "on_each_pair's_order": {"agree": 6, "disagree": 0}, "mean_difference": 0.0375, "mean_absolute_difference_as_percent_of_the_mean_size": 0.4, "mean_absolute_difference_in_changes_between_members_as_percent_of_their_mean_size": 4.5}}}, {"quantity": "the threshold at 0 K of dissociative attachment, with the electron on what remains, in eV", "methods_and_checks": ["A threshold is the least energy that an electron has to bring for the parts at rest, with no barrier or resonance calculated, and a negative one means that the step gives out energy. Single points in PySCF, in a triple-zeta basis with diffuse functions (quadruple zeta for CCSD(T)), on ωB97X-D3(BJ) structures, with a shared spin–orbit shift and, unless the value is vertical, zero-point energy. A member may never have been made. Each ion has the lowest form that any start reached. Other isomers weren't searched for, and may lie lower. Thresholds of attachment aren't checked against measurements."], "members": [{"member": "e⁻ + HfCl3(NMe2) → HfCl3⁻ + NMe2", "ωB97M-V": 2.87, "PBE0-D3(BJ)": 2.9, "r²SCAN-D4": 2.92, "B2GP-PLYP-D3(BJ)": 3.0, "CCSD(T)": 2.83}, {"member": "e⁻ + HfCl2(NMe2)2 → HfCl2(NMe2)⁻ + NMe2", "ωB97M-V": 3.3, "PBE0-D3(BJ)": 3.29, "r²SCAN-D4": 3.29, "B2GP-PLYP-D3(BJ)": 3.41}, {"member": "e⁻ + HfCl(NMe2)3 → HfCl(NMe2)2⁻ + NMe2", "ωB97M-V": 3.76, "PBE0-D3(BJ)": 3.69, "r²SCAN-D4": 3.65, "B2GP-PLYP-D3(BJ)": 3.82}, {"member": "e⁻ + Hf(NMe2)4 → Hf(NMe2)3⁻ + NMe2", "ωB97M-V": 4.04, "PBE0-D3(BJ)": 3.85, "r²SCAN-D4": 3.76, "B2GP-PLYP-D3(BJ)": 3.98}], "agreement": {"margin": 0.05, "all methods": {"on_each_member's_sign": {"agree": 4, "disagree": 0}, "on_each_pair's_order": {"agree": 6, "disagree": 0}}, "PBE0-D3(BJ) against ωB97M-V": {"on_each_member's_sign": {"agree": 4, "disagree": 0}, "on_each_pair's_order": {"agree": 6, "disagree": 0}, "mean_difference": -0.06, "mean_absolute_difference_as_percent_of_the_mean_size": 2.1, "mean_absolute_difference_in_changes_between_members_as_percent_of_their_mean_size": 18.1}, "r²SCAN-D4 against ωB97M-V": {"on_each_member's_sign": {"agree": 4, "disagree": 0}, "on_each_pair's_order": {"agree": 6, "disagree": 0}, "mean_difference": -0.0875, "mean_absolute_difference_as_percent_of_the_mean_size": 3.2, "mean_absolute_difference_in_changes_between_members_as_percent_of_their_mean_size": 27.5}, "B2GP-PLYP-D3(BJ) against ωB97M-V": {"on_each_member's_sign": {"agree": 4, "disagree": 0}, "on_each_pair's_order": {"agree": 6, "disagree": 0}, "mean_difference": 0.06, "mean_absolute_difference_as_percent_of_the_mean_size": 2.6, "mean_absolute_difference_in_changes_between_members_as_percent_of_their_mean_size": 15.6}}}]}